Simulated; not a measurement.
{"formula": "MgAg3ZnAl", "space_group": "Cmcm", "property": "relaxed structure and formation energy", "method": {"name": "r²SCAN", "program": "dft", "known_error": "On alloys and other crystals with few anions or none in our tests, it missed measured formation enthalpies by 0.05 eV per atom and volumes by 1.5% on average. Its competing phases and elements may have used any of our builds. Put on one zero, their energies agreed within 0.13 meV per atom in nine of ten, but about one magnetic run in fifty ended in another state."}, "notes": ["The hull is built from a list of measured and predicted phases of these elements, in the same method. Most of those were relaxed by a learned potential and then loosely by DFT, which in a few left the potential's cell as it was.", "In our tests the cohesive energies of 22 transition metals missed by 0.4 eV per atom on average, and a compound carries its elements' errors in proportion.", "The states at the Fermi level are averaged over about 0.1 eV.", "A label such as Ag1 counts that element's sites, in the structure's order.", "The formation energy is relative to hcp Mg, fcc Ag, hcp Zn and fcc Al.", "Our list of phases has no other structure of this formula, so none was compared."], "caution": "Some of these results are doubtful; see the notes after them.", "structure": {"cell": {"a": 4.032, "b": 11.956, "c": 8.24}, "sites": [["Mg", "4c", 0, 0.1765, 0.25], ["Ag", "4c", 0, 0.8478, 0.25], ["Ag", "8f", 0, 0.3417, 0.505], ["Zn", "4c", 0, 0.5023, 0.25], ["Al", "4a", 0, 0, 0]], "relaxed_in": "r²SCAN", "before_relaxation": {"source": "a calculated one from the Alexandria database", "space_group": "Cmcm", "cell": {"a": 3.601, "b": 13.116, "c": 8.699}, "sites": [["Mg", "4c", 0, 0.187, 0.25], ["Ag", "4c", 0, 0.8593, 0.25], ["Ag", "8f", 0, 0.3398, 0.5054], ["Zn", "4c", 0, 0.5155, 0.25], ["Al", "4a", 0, 0, 0]]}}, "values": {"formation_energy_eV_per_atom": -0.089, "energy_above_hull_meV_per_atom": 33, "cohesive_energy_eV_per_atom": 2.65, "band_gap_eV": 0.0, "states_at_fermi_level_per_eV_per_atom": 0.26, "unenhanced_sommerfeld_coefficient_mJ_per_K2_per_mol_of_atoms": 0.6, "density_g_per_cm3": 7.36, "volume_Å3_per_atom": 16.55, "magnetic_order": "none", "dimensions_of_bonding": 3, "is_polar": false, "nearest_neighbours_Å": {"Ag–Zn": 2.73, "Ag–Al": 2.75, "Mg–Ag": 2.86}, "neighbours": {"Mg": "8 Ag (4 at 2.86, 2 at 2.87 and 2 at 2.88 Å), 2 Zn at 2.90 Å and 2 Al at 2.95 Å [cuboctahedron]", "Ag1": "2 Zn at 2.73 Å, 2 Al at 2.75 Å, 2 Mg at 2.87 Å and 6 Ag (4 at 2.91 and 2 at 3.04 Å) [cuboctahedron]", "Ag2": "2 Zn at 2.75 and 2.85 Å, 2 Al at 2.77 Å, 3 Mg (2 at 2.86 and 1 at 2.88 Å) and 5 Ag (2 at 2.91, 2 at 2.98 and 1 at 3.04 Å) [cuboctahedron]", "Zn": "6 Ag (2 at 2.73, 2 at 2.75 and 2 at 2.85 Å), 4 Al at 2.88 Å and 2 Mg at 2.90 Å [cuboctahedron]", "Al": "6 Ag (2 at 2.75 and 4 at 2.77 Å), 4 Zn at 2.88 Å and 2 Mg at 2.95 Å [cuboctahedron]"}, "lowest_mixture_of_other_formulas": [{"formula": "MgAg2Al", "space_group": "Fm-3m", "share_of_atoms": 0.588, "formation_energy_eV_per_atom": -0.158, "structure_is_from": "the Materials Project"}, {"formula": "Ag6Zn7", "space_group": "R-3m", "share_of_atoms": 0.255, "formation_energy_eV_per_atom": -0.052, "structure_is_from": "Alexandria"}, {"formula": "Ag4Al", "space_group": "P2_13", "share_of_atoms": 0.098, "formation_energy_eV_per_atom": -0.062, "structure_is_by_analogy": true}, {"formula": "Mg2AgZn3", "space_group": "R-3m", "share_of_atoms": 0.059, "formation_energy_eV_per_atom": -0.176, "structure_is_from": "Alexandria"}], "energy_above_that_mixture_meV_per_atom": 33}, "notes_on_the_results": {"notes": ["DFT reaches this structure both by itself and after a learned potential has taken the relaxation's first steps. No distortion of lower symmetry was looked for, except any that an order of spins or orbitals brings, so the crystal may be unstable against one.", "The crystal's relaxation moved far from the starting structure.", "No lower state came from starting with parallel spins."]}, "run_times": {"relaxation_and_ground_state": ["The learned potential PET-MAD, first guess at the structure, which DFT may not use (12 atoms): 16 s on 4 vCPUs (AMD EPYC).", "r²SCAN single point, 8 runs (12 atoms): from 12 s (144 k-points, light settings) to 31 s (432 k-points) on 4 vCPUs (AMD EPYC), summing to 2.5 min.", "r²SCAN single point, 2 runs (12 atoms, 240 k-points, spin-polarised, light settings): 7 to 8 s each on 16 vCPUs (AMD EPYC).", "r²SCAN relaxation, 4 runs (12 atoms): from 10 s (240 k-points, 4 steps) to 34 s (450 k-points, 11 steps) on 16 vCPUs (AMD EPYC), summing to 73 s.", "r²SCAN relaxation (12 atoms, 80 k-points, 5 steps): 20 s on 4 vCPUs (AMD EPYC).", "r²SCAN single point with band energies (12 atoms, 240 k-points, bands at 193 k-points): 25 s on 16 vCPUs (AMD EPYC).", "Together these used 43 vCPU-minutes."]}}